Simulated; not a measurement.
{"material": "amorphous Sm₀.₉Nb₀.₁O₁.₁₆N₀.₂₉ on GaN", "family": "amorphous insulators on GaN and silicon carbide", "design": {"channel": "GaN", "host": "Sm", "guest": "Nb", "share": 0.1, "nitrogen": 0.2}, "what": "one periodic stack of amorphous Sm₀.₉Nb₀.₁O₁.₁₆N₀.₂₉ and GaN(0001), with two interfaces", "formula": "Ga120Nb4Sm38H18N134O55", "method": "Quenched from the melt with the learned potential PET-MAD, and partly relaxed in r²SCAN (our DFT code) with the channel's inner planes held. The barriers use this stack's line-up, HSE06 edges for the channel, and dielectric-dependent PBE0 edges for the vibrating glass. The channel is two mirrored halves, whose backs are capped with hydrogen and face each other across a gap.", "check_against_measurements": {"summary": "Barriers for holes were compared with 18 photoemission values from three groups, mostly of simple oxides on GaN. A change of insulator within one group's values was 0.63 eV off, against 1.03 eV for predicting no change, but among the metal oxides alone it was hardly better than predicting no change. Barriers for electrons failed the same check (1.6 eV off, no better than no change), and oxynitrides, the interface's own dipole and the other properties are unchecked.", "properties": {"barrier for holes": {"bar": "missed, with an error in a change of 0.63 eV, where 0.5 was allowed and predicting no change gives 1.03", "least_change_taken_as_resolved": "0.65 eV"}}, "failed": {"barrier for electrons": "an error in a change of 1.63 eV, against a bar of 0.50 and 1.60 for predicting no change"}}, "known_limit": "Against 12 measured cases on GaN and SiC, ten of this method's conduction edges were within about 0.8 eV, as often high as low. MgO's was about 3 eV too low, and that of an oxide of Al and Ti 1.5 eV too high. So a change in the barrier for electrons between insulators was no better than predicting none. Where our DFT code holds a lanthanide's 4f shell in the core, it uses pslibrary's PAW files with an added f projector. That projector was set by agreement with VASP, so a repeat in VASP isn't wholly independent.", "caveats": ["The learned potential treated Sm as Y. DFT has Sm with its 4f shell in the core, so the edges leave out any 4f levels.", "By our own rule, a cell is partly crystallised if its cations' strongest Bragg peak is over half a perfect crystal's. Glassy ones have 0.15 to 0.4 of it, and some lie between.", "The hybrid's gaps of these glasses can miss those of real films by about 2 eV either way. Silica's is 9.9 eV against a measured 8.9 (Afanas'ev and Stesmans, 2000), and MgO's barriers on GaN are 2.3 eV for holes and 0.1 for electrons, against a measured 1.2 and 2.8 (Supardan and colleagues, 2019)."], "quench_ps": 13.8, "partly_crystallised": false, "strongest_bragg_peak_of_the_cations": 0.312, "barriers_ev": {"electrons": 1.889, "holes": -1.18}, "r2scan_gap_at_one_k_point_ev": 0.793, "largest_force_left_ev_angstrom": 0.48, "structure_from_learned_potential": {"lattice_angstrom": [[9.567, 5.524, 0.0], [-9.567, 5.524, 0.0], [0.0, 0.0, 47.679]], "sites_fractional": [["Ga", 0.0034, 0.5105, 0.5892], ["Ga", 0.1649, 0.841, 0.5895], ["Ga", 0.9897, 0.0007, 0.5896], ["Ga", 0.1688, 0.3337, 0.5781], ["Ga", 0.3277, 0.6688, 0.5892], ["Ga", 0.334, 0.1673, 0.591], ["Ga", 0.4928, 0.498, 0.5887], ["Ga", 0.6574, 0.8261, 0.5878], ["Ga", 0.5082, 0.0055, 0.5921], ["Ga", 0.6649, 0.3416, 0.5892], ["Ga", 0.8323, 0.6687, 0.581], ["Ga", 0.8374, 0.1836, 0.5898], ["N", 0.1654, 0.6747, 0.575], ["N", 0.3383, 0.0039, 0.5769], ["N", 0.1638, 0.1625, 0.5754], ["N", 0.3322, 0.5052, 0.5733], ["N", 0.495, 0.8338, 0.5755], ["N", 0.4951, 0.3331, 0.5751], ["N", 0.662, 0.6623, 0.5743], ["N", 0.825, 0.0051, 0.5763], ["N", 0.6689, 0.1762, 0.576], ["N", 0.8357, 0.503, 0.5744], ["N", 0.9967, 0.8394, 0.5745], ["N", 0.0039, 0.3425, 0.5745], ["Ga", 0.1669, 0.6679, 0.5343], ["Ga", 0.3353, 0.0007, 0.5353], ["Ga", 0.1671, 0.1631, 0.5332], ["Ga", 0.336, 0.5037, 0.5324], ["Ga", 0.4988, 0.8343, 0.5345], ["Ga", 0.4992, 0.3327, 0.5344], ["Ga", 0.6647, 0.6662, 0.5329], ["Ga", 0.8319, 0.0009, 0.5347], ["Ga", 0.666, 0.167, 0.5348], ["Ga", 0.8333, 0.4984, 0.5331], ["Ga", 0.0017, 0.8354, 0.5332], ["Ga", 0.9975, 0.334, 0.5328], ["N", 0.0, 0.5, 0.5206], ["N", 0.1667, 0.8333, 0.5206], ["N", 0.0, 0.0, 0.5206], ["N", 0.1667, 0.3333, 0.5206], ["N", 0.3333, 0.6667, 0.5206], ["N", 0.3333, 0.1667, 0.5206], ["N", 0.5, 0.5, 0.5206], ["N", 0.6667, 0.8333, 0.5206], ["N", 0.5, 0.0, 0.5206], ["N", 0.6667, 0.3333, 0.5206], ["N", 0.8333, 0.6667, 0.5206], ["N", 0.8333, 0.1667, 0.5206], ["Ga", 0.0, 0.5, 0.4795], ["Ga", 0.1667, 0.8333, 0.4795], ["Ga", 0.0, 0.0, 0.4795], ["Ga", 0.1667, 0.3333, 0.4795], ["Ga", 0.3333, 0.6667, 0.4795], ["Ga", 0.3333, 0.1667, 0.4795], ["Ga", 0.5, 0.5, 0.4795], ["Ga", 0.6667, 0.8333, 0.4795], ["Ga", 0.5, 0.0, 0.4795], ["Ga", 0.6667, 0.3333, 0.4795], ["Ga", 0.8333, 0.6667, 0.4795], ["Ga", 0.8333, 0.1667, 0.4795], ["N", 0.1667, 0.6667, 0.4661], ["N", 0.3333, 1.0, 0.4661], ["N", 0.1667, 0.1667, 0.4661], ["N", 0.3333, 0.5, 0.4661], ["N", 0.5, 0.8333, 0.4661], ["N", 0.5, 0.3333, 0.4661], ["N", 0.6667, 0.6667, 0.4661], ["N", 0.8333, 1.0, 0.4661], ["N", 0.6667, 0.1667, 0.4661], ["N", 0.8333, 0.5, 0.4661], ["N", 0.0, 0.8333, 0.4661], ["N", 1.0, 0.3333, 0.4661], ["Ga", 0.1667, 0.6667, 0.4251], ["Ga", 0.3333, 1.0, 0.4251], ["Ga", 0.1667, 0.1667, 0.4251], ["Ga", 0.3333, 0.5, 0.4251], ["Ga", 0.5, 0.8333, 0.4251], ["Ga", 0.5, 0.3333, 0.4251], ["Ga", 0.6667, 0.6667, 0.4251], ["Ga", 0.8333, 1.0, 0.4251], ["Ga", 0.6667, 0.1667, 0.4251], ["Ga", 0.8333, 0.5, 0.4251], ["Ga", 0.0, 0.8333, 0.4251], ["Ga", 1.0, 0.3333, 0.4251], ["N", 0.0, 0.5, 0.4116], ["N", 0.1667, 0.8333, 0.4116], ["N", 0.0, 0.0, 0.4116], ["N", 0.1667, 0.3333, 0.4116], ["N", 0.3333, 0.6667, 0.4116], ["N", 0.3333, 0.1667, 0.4116], ["N", 0.5, 0.5, 0.4116], ["N", 0.6667, 0.8333, 0.4116], ["N", 0.5, 0.0, 0.4116], ["N", 0.6667, 0.3333, 0.4116], ["N", 0.8333, 0.6667, 0.4116], ["N", 0.8333, 0.1667, 0.4116], ["Ga", 0.0, 0.5, 0.3706], ["Ga", 0.1667, 0.8333, 0.3706], ["Ga", 0.0, 0.0, 0.3706], ["Ga", 0.1667, 0.3333, 0.3706], ["Ga", 0.3333, 0.6667, 0.3706], ["Ga", 0.3333, 0.1667, 0.3706], ["Ga", 0.5, 0.5, 0.3706], ["Ga", 0.6667, 0.8333, 0.3706], ["Ga", 0.5, 0.0, 0.3706], ["Ga", 0.6667, 0.3333, 0.3706], ["Ga", 0.8333, 0.6667, 0.3706], ["Ga", 0.8333, 0.1667, 0.3706], ["N", 0.1667, 0.6667, 0.3572], ["N", 0.3333, 1.0, 0.3572], ["N", 0.1667, 0.1667, 0.3572], ["N", 0.3333, 0.5, 0.3572], ["N", 0.5, 0.8333, 0.3572], ["N", 0.5, 0.3333, 0.3572], ["N", 0.6667, 0.6667, 0.3572], ["N", 0.8333, 1.0, 0.3572], ["N", 0.6667, 0.1667, 0.3572], ["N", 0.8333, 0.5, 0.3572], ["N", 0.0, 0.8333, 0.3572], ["N", 1.0, 0.3333, 0.3572], ["H", 0.3333, 1.0, 0.3358], ["H", 0.1667, 0.1667, 0.3358], ["H", 0.3333, 0.5, 0.3358], ["H", 0.5, 0.8333, 0.3358], ["H", 0.6667, 0.6667, 0.3358], ["H", 0.6667, 0.1667, 0.3358], ["H", 0.8333, 0.5, 0.3358], ["H", 0.0, 0.8333, 0.3358], ["H", 1.0, 0.3333, 0.3358], ["Ga", 0.0006, 0.4998, 0.0009], ["Ga", 0.1709, 0.8255, 0.9997], ["Ga", 0.9993, 0.9913, 0.9991], ["Ga", 0.1428, 0.3134, 0.9996], ["Ga", 0.3326, 0.661, 0.9988], ["Ga", 0.3331, 0.1579, 0.9976], ["Ga", 0.4971, 0.4928, 0.0067], ["Ga", 0.6663, 0.8253, 0.0015], ["Ga", 0.5048, 0.9932, 0.9981], ["Ga", 0.6686, 0.3319, 0.9991], ["Ga", 0.8351, 0.6612, 0.9983], ["Ga", 0.8513, 0.1691, 0.0004], ["N", 0.1694, 0.6618, 0.0141], ["N", 0.3382, 0.9956, 0.0125], ["N", 0.1667, 0.1598, 0.0119], ["N", 0.3237, 0.4862, 0.0109], ["N", 0.4997, 0.8267, 0.0133], ["N", 0.4975, 0.3247, 0.013], ["N", 0.6671, 0.6575, 0.0145], ["N", 0.8345, 0.9945, 0.0134], ["N", 0.6742, 0.1641, 0.0108], ["N", 0.832, 0.4969, 0.0132], ["N", 0.0018, 0.826, 0.013], ["N", 0.9999, 0.3389, 0.0165], ["Ga", 0.1669, 0.6662, 0.0546], ["Ga", 0.334, 0.9991, 0.0538], ["Ga", 0.1671, 0.1655, 0.0538], ["Ga", 0.3301, 0.4986, 0.0544], ["Ga", 0.4996, 0.8329, 0.0543], ["Ga", 0.4996, 0.3302, 0.0549], ["Ga", 0.6688, 0.6669, 0.0555], ["Ga", 0.8341, 0.9999, 0.0545], ["Ga", 0.6679, 0.1661, 0.0534], ["Ga", 0.8335, 0.5001, 0.0542], ["Ga", 0.0004, 0.8322, 0.054], ["Ga", 0.9999, 0.3345, 0.056], ["N", 0.0, 0.5, 0.0679], ["N", 0.1667, 0.8333, 0.0679], ["N", 0.0, 0.0, 0.0679], ["N", 0.1667, 0.3333, 0.0679], ["N", 0.3333, 0.6667, 0.0679], ["N", 0.3333, 0.1667, 0.0679], ["N", 0.5, 0.5, 0.0679], ["N", 0.6667, 0.8333, 0.0679], ["N", 0.5, 0.0, 0.0679], ["N", 0.6667, 0.3333, 0.0679], ["N", 0.8333, 0.6667, 0.0679], ["N", 0.8333, 0.1667, 0.0679], ["Ga", 0.0, 0.5, 0.1089], ["Ga", 0.1667, 0.8333, 0.1089], ["Ga", 0.0, 0.0, 0.1089], ["Ga", 0.1667, 0.3333, 0.1089], ["Ga", 0.3333, 0.6667, 0.1089], ["Ga", 0.3333, 0.1667, 0.1089], ["Ga", 0.5, 0.5, 0.1089], ["Ga", 0.6667, 0.8333, 0.1089], ["Ga", 0.5, 0.0, 0.1089], ["Ga", 0.6667, 0.3333, 0.1089], ["Ga", 0.8333, 0.6667, 0.1089], ["Ga", 0.8333, 0.1667, 0.1089], ["N", 0.1667, 0.6667, 0.1224], ["N", 0.3333, 1.0, 0.1224], ["N", 0.1667, 0.1667, 0.1224], ["N", 0.3333, 0.5, 0.1224], ["N", 0.5, 0.8333, 0.1224], ["N", 0.5, 0.3333, 0.1224], ["N", 0.6667, 0.6667, 0.1224], ["N", 0.8333, 1.0, 0.1224], ["N", 0.6667, 0.1667, 0.1224], ["N", 0.8333, 0.5, 0.1224], ["N", 0.0, 0.8333, 0.1224], ["N", 1.0, 0.3333, 0.1224], ["Ga", 0.1667, 0.6667, 0.1634], ["Ga", 0.3333, 1.0, 0.1634], ["Ga", 0.1667, 0.1667, 0.1634], ["Ga", 0.3333, 0.5, 0.1634], ["Ga", 0.5, 0.8333, 0.1634], ["Ga", 0.5, 0.3333, 0.1634], ["Ga", 0.6667, 0.6667, 0.1634], ["Ga", 0.8333, 1.0, 0.1634], ["Ga", 0.6667, 0.1667, 0.1634], ["Ga", 0.8333, 0.5, 0.1634], ["Ga", 0.0, 0.8333, 0.1634], ["Ga", 1.0, 0.3333, 0.1634], ["N", 0.0, 0.5, 0.1768], ["N", 0.1667, 0.8333, 0.1768], ["N", 0.0, 0.0, 0.1768], ["N", 0.1667, 0.3333, 0.1768], ["N", 0.3333, 0.6667, 0.1768], ["N", 0.3333, 0.1667, 0.1768], ["N", 0.5, 0.5, 0.1768], ["N", 0.6667, 0.8333, 0.1768], ["N", 0.5, 0.0, 0.1768], ["N", 0.6667, 0.3333, 0.1768], ["N", 0.8333, 0.6667, 0.1768], ["N", 0.8333, 0.1667, 0.1768], ["Ga", 0.0, 0.5, 0.2179], ["Ga", 0.1667, 0.8333, 0.2179], ["Ga", 0.0, 0.0, 0.2179], ["Ga", 0.1667, 0.3333, 0.2179], ["Ga", 0.3333, 0.6667, 0.2179], ["Ga", 0.3333, 0.1667, 0.2179], ["Ga", 0.5, 0.5, 0.2179], ["Ga", 0.6667, 0.8333, 0.2179], ["Ga", 0.5, 0.0, 0.2179], ["Ga", 0.6667, 0.3333, 0.2179], ["Ga", 0.8333, 0.6667, 0.2179], ["Ga", 0.8333, 0.1667, 0.2179], ["N", 0.1667, 0.6667, 0.2313], ["N", 0.3333, 1.0, 0.2313], ["N", 0.1667, 0.1667, 0.2313], ["N", 0.3333, 0.5, 0.2313], ["N", 0.5, 0.8333, 0.2313], ["N", 0.5, 0.3333, 0.2313], ["N", 0.6667, 0.6667, 0.2313], ["N", 0.8333, 1.0, 0.2313], ["N", 0.6667, 0.1667, 0.2313], ["N", 0.8333, 0.5, 0.2313], ["N", 0.0, 0.8333, 0.2313], ["N", 1.0, 0.3333, 0.2313], ["H", 0.3333, 1.0, 0.2527], ["H", 0.1667, 0.1667, 0.2527], ["H", 0.3333, 0.5, 0.2527], ["H", 0.5, 0.8333, 0.2527], ["H", 0.6667, 0.6667, 0.2527], ["H", 0.6667, 0.1667, 0.2527], ["H", 0.8333, 0.5, 0.2527], ["H", 0.0, 0.8333, 0.2527], ["H", 1.0, 0.3333, 0.2527], ["O", 0.0097, 0.5108, 0.6278], ["O", 0.526, 0.9921, 0.9588], ["Sm", 0.2722, 0.4187, 0.7044], ["Sm", 0.5753, 0.5007, 0.7302], ["Sm", 0.8924, 0.7325, 0.7087], ["O", 0.1384, 0.2405, 0.671], ["Sm", 0.6971, 0.2675, 0.7259], ["O", 0.0959, 0.4525, 0.9153], ["Sm", 0.078, 0.8456, 0.8699], ["Nb", 0.1609, 0.6388, 0.9359], ["Sm", 0.3972, 0.4753, 0.8277], ["Sm", 0.1361, 0.0291, 0.655], ["O", 0.8024, 0.9792, 0.9241], ["O", 0.5179, 0.04, 0.7237], ["N", 0.3349, 0.6179, 0.8006], ["O", 0.6878, 0.7402, 0.7311], ["N", 0.0464, 0.5001, 0.7625], ["Sm", 0.6324, 0.9023, 0.7179], ["O", 0.5261, 0.2941, 0.7487], ["O", 0.9232, 0.9424, 0.7948], ["N", 0.6683, 0.7844, 0.9635], ["O", 0.994, 0.9552, 0.9608], ["O", 0.3759, 0.5311, 0.7424], ["O", 0.2359, 0.4479, 0.8574], ["Sm", 0.4867, 0.063, 0.7734], ["N", 0.5752, 0.9167, 0.7852], ["O", 0.6064, 0.2573, 0.6791], ["O", 0.1774, 0.0382, 0.844], ["O", 0.138, 0.8503, 0.6266], ["O", 0.3265, 0.1709, 0.6299], ["O", 0.9516, 0.2572, 0.8019], ["O", 0.6582, 0.3498, 0.9608], ["N", 0.5467, 0.0801, 0.8563], ["O", 0.7246, 0.4618, 0.8216], ["Nb", 0.4197, 0.9235, 0.8807], ["O", 0.0028, 0.5069, 0.9619], ["N", 0.0781, 0.7499, 0.7293], ["Nb", 0.5893, 0.3657, 0.7905], ["O", 0.4498, 0.485, 0.6255], ["O", 0.7857, 0.9843, 0.685], ["O", 0.7647, 0.2408, 0.9193], ["N", 0.2806, 0.8012, 0.8544], ["O", 0.8407, 0.6634, 0.9587], ["O", 0.596, 0.6978, 0.8367], ["Sm", 0.1743, 0.0699, 0.7995], ["O", 0.5601, 0.0188, 0.6292], ["Sm", 0.1678, 0.9574, 0.9348], ["Sm", 0.8227, 0.3925, 0.6578], ["N", 0.4321, 0.2166, 0.8068], ["N", 0.5866, 0.5379, 0.7831], ["Sm", 0.4009, 0.1748, 0.8555], ["O", 0.2098, 0.2854, 0.8077], ["Sm", 0.495, 0.3524, 0.6532], ["O", 0.1346, 0.2628, 0.7366], ["O", 0.7323, 0.4281, 0.891], ["O", 0.9809, 0.6734, 0.8022], ["O", 0.0039, 0.9262, 0.9031], ["Sm", 0.8109, 0.7142, 0.8092], ["O", 0.6445, 0.7937, 0.6256], ["O", 0.8968, 0.1461, 0.8747], ["Sm", 0.1507, 0.7277, 0.7751], ["O", 0.0392, 0.97, 0.7], ["Sm", 0.4727, 0.6578, 0.6552], ["Sm", 0.4846, 0.0253, 0.6728], ["N", 0.2602, 0.9674, 0.77], ["Sm", 0.1259, 0.3992, 0.6438], ["Sm", 0.7613, 0.258, 0.8725], ["Sm", 0.7667, 0.0017, 0.6424], ["Sm", 0.0539, 0.268, 0.8418], ["Sm", 0.5122, 0.6872, 0.7713], ["O", 0.3343, 0.6624, 0.9604], ["O", 0.8639, 0.7604, 0.8538], ["Sm", 0.7934, 0.9125, 0.8806], ["O", 0.7772, 0.5031, 0.7219], ["N", 0.1826, 0.5327, 0.6804], ["Sm", 0.8142, 0.0572, 0.7825], ["O", 0.2961, 0.6347, 0.6271], ["O", 0.1806, 0.8027, 0.9611], ["Sm", 0.5287, 0.1622, 0.9363], ["O", 0.3388, 0.1378, 0.9591], ["O", 0.7144, 0.711, 0.9075], ["N", 0.0627, 0.6836, 0.9089], ["O", 0.9451, 0.6154, 0.6752], ["Sm", 0.2193, 0.9677, 0.7235], ["O", 0.2658, 0.9427, 0.6775], ["O", 0.9932, 0.2171, 0.9706], ["Sm", 0.8329, 0.4877, 0.9327], ["Sm", 0.1575, 0.5735, 0.874], ["Sm", 0.4746, 0.8085, 0.8273], ["Sm", 0.9425, 0.2153, 0.9257], ["Sm", 0.1557, 0.7084, 0.6565], ["O", 0.9619, 0.4124, 0.849], ["Sm", 0.1776, 0.4074, 0.7728], ["O", 0.8814, 0.3134, 0.6965], ["O", 0.8018, 0.0905, 0.7387], ["O", 0.3259, 0.7299, 0.9092], ["Sm", 0.9032, 0.434, 0.8028], ["Sm", 0.5237, 0.8177, 0.9349], ["O", 0.5756, 0.8811, 0.8877], ["Nb", 0.8167, 0.8186, 0.9411], ["O", 0.876, 0.2262, 0.6285], ["O", 0.472, 0.392, 0.8613], ["N", 0.3485, 0.0309, 0.9007], ["O", 0.7101, 0.2779, 0.7782], ["Sm", 0.6753, 0.5636, 0.8709], ["N", 0.4817, 0.4911, 0.6856], ["O", 0.5009, 0.839, 0.6797], ["Sm", 0.0197, 0.529, 0.717], ["O", 0.9656, 0.0029, 0.6274], ["O", 0.6763, 0.3933, 0.6261], ["Sm", 0.9691, 0.1431, 0.7072]]}, "structure_after_r2scan": {"lattice_angstrom": [[9.567, 5.524, 0.0], [-9.567, 5.524, 0.0], [0.0, 0.0, 47.679]], "sites_fractional": [["Ga", 0.0047, 0.5101, 0.5883], ["Ga", 0.1636, 0.8409, 0.5881], ["Ga", 0.9879, 0.9998, 0.5895], ["Ga", 0.1684, 0.334, 0.579], ["Ga", 0.329, 0.673, 0.5879], ["Ga", 0.3354, 0.1658, 0.5907], ["Ga", 0.4873, 0.4966, 0.589], ["Ga", 0.6592, 0.8278, 0.5875], ["Ga", 0.5088, 0.0065, 0.5906], ["Ga", 0.6648, 0.3436, 0.5889], ["Ga", 0.8304, 0.6675, 0.5823], ["Ga", 0.8364, 0.1826, 0.5902], ["N", 0.1651, 0.6755, 0.574], ["N", 0.3383, 0.0034, 0.5759], ["N", 0.1645, 0.1628, 0.5756], ["N", 0.3303, 0.5066, 0.5727], ["N", 0.4978, 0.8358, 0.5747], ["N", 0.4942, 0.3344, 0.575], ["N", 0.6595, 0.6602, 0.5745], ["N", 0.8247, 0.0055, 0.5757], ["N", 0.67, 0.179, 0.5756], ["N", 0.8363, 0.504, 0.5741], ["N", 0.9933, 0.8383, 0.574], ["N", 0.0028, 0.3409, 0.5739], ["Ga", 0.1668, 0.668, 0.5339], ["Ga", 0.3353, 0.0006, 0.535], ["Ga", 0.167, 0.1632, 0.5337], ["Ga", 0.3353, 0.5033, 0.5325], ["Ga", 0.4995, 0.8345, 0.5343], ["Ga", 0.4991, 0.3329, 0.5345], ["Ga", 0.6645, 0.6657, 0.5334], ["Ga", 0.8318, 0.0012, 0.5348], ["Ga", 0.6666, 0.1678, 0.5349], ["Ga", 0.8335, 0.499, 0.5333], ["Ga", 0.0005, 0.8348, 0.5333], ["Ga", 0.9976, 0.3338, 0.533], ["N", 0.0, 0.5, 0.5206], ["N", 0.1667, 0.8333, 0.5206], ["N", 0.0, 0.0, 0.5206], ["N", 0.1667, 0.3333, 0.5206], ["N", 0.3333, 0.6667, 0.5206], ["N", 0.3333, 0.1667, 0.5206], ["N", 0.5, 0.5, 0.5206], ["N", 0.6667, 0.8333, 0.5206], ["N", 0.5, 0.0, 0.5206], ["N", 0.6667, 0.3333, 0.5206], ["N", 0.8333, 0.6667, 0.5206], ["N", 0.8333, 0.1667, 0.5206], ["Ga", 0.0, 0.5, 0.4795], ["Ga", 0.1667, 0.8333, 0.4795], ["Ga", 0.0, 0.0, 0.4795], ["Ga", 0.1667, 0.3333, 0.4795], ["Ga", 0.3333, 0.6667, 0.4795], ["Ga", 0.3333, 0.1667, 0.4795], ["Ga", 0.5, 0.5, 0.4795], ["Ga", 0.6667, 0.8333, 0.4795], ["Ga", 0.5, 0.0, 0.4795], ["Ga", 0.6667, 0.3333, 0.4795], ["Ga", 0.8333, 0.6667, 0.4795], ["Ga", 0.8333, 0.1667, 0.4795], ["N", 0.1667, 0.6667, 0.4661], ["N", 0.3333, 1.0, 0.4661], ["N", 0.1667, 0.1667, 0.4661], ["N", 0.3333, 0.5, 0.4661], ["N", 0.5, 0.8333, 0.4661], ["N", 0.5, 0.3333, 0.4661], ["N", 0.6667, 0.6667, 0.4661], ["N", 0.8333, 1.0, 0.4661], ["N", 0.6667, 0.1667, 0.4661], ["N", 0.8333, 0.5, 0.4661], ["N", 0.0, 0.8333, 0.4661], ["N", 1.0, 0.3333, 0.4661], ["Ga", 0.1667, 0.6667, 0.4251], ["Ga", 0.3333, 1.0, 0.4251], ["Ga", 0.1667, 0.1667, 0.4251], ["Ga", 0.3333, 0.5, 0.4251], ["Ga", 0.5, 0.8333, 0.4251], ["Ga", 0.5, 0.3333, 0.4251], ["Ga", 0.6667, 0.6667, 0.4251], ["Ga", 0.8333, 1.0, 0.4251], ["Ga", 0.6667, 0.1667, 0.4251], ["Ga", 0.8333, 0.5, 0.4251], ["Ga", 0.0, 0.8333, 0.4251], ["Ga", 1.0, 0.3333, 0.4251], ["N", 0.0, 0.5, 0.4116], ["N", 0.1667, 0.8333, 0.4116], ["N", 0.0, 0.0, 0.4116], ["N", 0.1667, 0.3333, 0.4116], ["N", 0.3333, 0.6667, 0.4116], ["N", 0.3333, 0.1667, 0.4116], ["N", 0.5, 0.5, 0.4116], ["N", 0.6667, 0.8333, 0.4116], ["N", 0.5, 0.0, 0.4116], ["N", 0.6667, 0.3333, 0.4116], ["N", 0.8333, 0.6667, 0.4116], ["N", 0.8333, 0.1667, 0.4116], ["Ga", 0.0, 0.5, 0.3706], ["Ga", 0.1667, 0.8333, 0.3706], ["Ga", 0.0, 0.0, 0.3706], ["Ga", 0.1667, 0.3333, 0.3706], ["Ga", 0.3333, 0.6667, 0.3706], ["Ga", 0.3333, 0.1667, 0.3706], ["Ga", 0.5, 0.5, 0.3706], ["Ga", 0.6667, 0.8333, 0.3706], ["Ga", 0.5, 0.0, 0.3706], ["Ga", 0.6667, 0.3333, 0.3706], ["Ga", 0.8333, 0.6667, 0.3706], ["Ga", 0.8333, 0.1667, 0.3706], ["N", 0.1667, 0.6667, 0.3572], ["N", 0.3333, 1.0, 0.3572], ["N", 0.1667, 0.1667, 0.3572], ["N", 0.3333, 0.5, 0.3572], ["N", 0.5, 0.8333, 0.3572], ["N", 0.5, 0.3333, 0.3572], ["N", 0.6667, 0.6667, 0.3572], ["N", 0.8333, 1.0, 0.3572], ["N", 0.6667, 0.1667, 0.3572], ["N", 0.8333, 0.5, 0.3572], ["N", 0.0, 0.8333, 0.3572], ["N", 1.0, 0.3333, 0.3572], ["H", 0.3333, 1.0, 0.3358], ["H", 0.1667, 0.1667, 0.3358], ["H", 0.3333, 0.5, 0.3358], ["H", 0.5, 0.8333, 0.3358], ["H", 0.6667, 0.6667, 0.3358], ["H", 0.6667, 0.1667, 0.3358], ["H", 0.8333, 0.5, 0.3358], ["H", 0.0, 0.8333, 0.3358], ["H", 1.0, 0.3333, 0.3358], ["Ga", 0.0027, 0.5026, 0.0023], ["Ga", 0.1718, 0.8279, 0.0008], ["Ga", 0.9979, 0.9943, 0.9992], ["Ga", 0.1447, 0.3167, 1.0], ["Ga", 0.3322, 0.6632, 0.9991], ["Ga", 0.3331, 0.1611, 0.998], ["Ga", 0.5004, 0.4973, 0.0057], ["Ga", 0.665, 0.8238, 0.001], ["Ga", 0.5047, 0.9978, 0.9984], ["Ga", 0.6695, 0.3349, 0.0002], ["Ga", 0.8375, 0.664, 0.0001], ["Ga", 0.852, 0.1719, 0.0008], ["N", 0.1712, 0.6646, 0.0152], ["N", 0.339, 0.9991, 0.0131], ["N", 0.1663, 0.1614, 0.0125], ["N", 0.3262, 0.4893, 0.0114], ["N", 0.5004, 0.8296, 0.0132], ["N", 0.4976, 0.3281, 0.0135], ["N", 0.6693, 0.6595, 0.0154], ["N", 0.8321, 0.9947, 0.0134], ["N", 0.6752, 0.1669, 0.0116], ["N", 0.8337, 0.499, 0.0144], ["N", 0.0039, 0.8308, 0.0136], ["N", 0.001, 0.3403, 0.0172], ["Ga", 0.1672, 0.6666, 0.055], ["Ga", 0.3343, 0.9998, 0.0538], ["Ga", 0.1669, 0.1656, 0.0537], ["Ga", 0.3303, 0.4986, 0.0541], ["Ga", 0.4997, 0.8334, 0.054], ["Ga", 0.4993, 0.331, 0.0547], ["Ga", 0.6686, 0.6669, 0.0556], ["Ga", 0.8335, 0.9995, 0.0542], ["Ga", 0.6681, 0.1664, 0.0534], ["Ga", 0.8335, 0.5003, 0.0546], ["Ga", 0.0008, 0.8331, 0.0541], ["Ga", 1.0, 0.3345, 0.0562], ["N", 0.0, 0.5, 0.0679], ["N", 0.1667, 0.8333, 0.0679], ["N", 0.0, 0.0, 0.0679], ["N", 0.1667, 0.3333, 0.0679], ["N", 0.3333, 0.6667, 0.0679], ["N", 0.3333, 0.1667, 0.0679], ["N", 0.5, 0.5, 0.0679], ["N", 0.6667, 0.8333, 0.0679], ["N", 0.5, 0.0, 0.0679], ["N", 0.6667, 0.3333, 0.0679], ["N", 0.8333, 0.6667, 0.0679], ["N", 0.8333, 0.1667, 0.0679], ["Ga", 0.0, 0.5, 0.1089], ["Ga", 0.1667, 0.8333, 0.1089], ["Ga", 0.0, 0.0, 0.1089], ["Ga", 0.1667, 0.3333, 0.1089], ["Ga", 0.3333, 0.6667, 0.1089], ["Ga", 0.3333, 0.1667, 0.1089], ["Ga", 0.5, 0.5, 0.1089], ["Ga", 0.6667, 0.8333, 0.1089], ["Ga", 0.5, 0.0, 0.1089], ["Ga", 0.6667, 0.3333, 0.1089], ["Ga", 0.8333, 0.6667, 0.1089], ["Ga", 0.8333, 0.1667, 0.1089], ["N", 0.1667, 0.6667, 0.1224], ["N", 0.3333, 1.0, 0.1224], ["N", 0.1667, 0.1667, 0.1224], ["N", 0.3333, 0.5, 0.1224], ["N", 0.5, 0.8333, 0.1224], ["N", 0.5, 0.3333, 0.1224], ["N", 0.6667, 0.6667, 0.1224], ["N", 0.8333, 1.0, 0.1224], ["N", 0.6667, 0.1667, 0.1224], ["N", 0.8333, 0.5, 0.1224], ["N", 0.0, 0.8333, 0.1224], ["N", 1.0, 0.3333, 0.1224], ["Ga", 0.1667, 0.6667, 0.1634], ["Ga", 0.3333, 1.0, 0.1634], ["Ga", 0.1667, 0.1667, 0.1634], ["Ga", 0.3333, 0.5, 0.1634], ["Ga", 0.5, 0.8333, 0.1634], ["Ga", 0.5, 0.3333, 0.1634], ["Ga", 0.6667, 0.6667, 0.1634], ["Ga", 0.8333, 1.0, 0.1634], ["Ga", 0.6667, 0.1667, 0.1634], ["Ga", 0.8333, 0.5, 0.1634], ["Ga", 0.0, 0.8333, 0.1634], ["Ga", 1.0, 0.3333, 0.1634], ["N", 0.0, 0.5, 0.1768], ["N", 0.1667, 0.8333, 0.1768], ["N", 0.0, 0.0, 0.1768], ["N", 0.1667, 0.3333, 0.1768], ["N", 0.3333, 0.6667, 0.1768], ["N", 0.3333, 0.1667, 0.1768], ["N", 0.5, 0.5, 0.1768], ["N", 0.6667, 0.8333, 0.1768], ["N", 0.5, 0.0, 0.1768], ["N", 0.6667, 0.3333, 0.1768], ["N", 0.8333, 0.6667, 0.1768], ["N", 0.8333, 0.1667, 0.1768], ["Ga", 0.0, 0.5, 0.2179], ["Ga", 0.1667, 0.8333, 0.2179], ["Ga", 0.0, 0.0, 0.2179], ["Ga", 0.1667, 0.3333, 0.2179], ["Ga", 0.3333, 0.6667, 0.2179], ["Ga", 0.3333, 0.1667, 0.2179], ["Ga", 0.5, 0.5, 0.2179], ["Ga", 0.6667, 0.8333, 0.2179], ["Ga", 0.5, 0.0, 0.2179], ["Ga", 0.6667, 0.3333, 0.2179], ["Ga", 0.8333, 0.6667, 0.2179], ["Ga", 0.8333, 0.1667, 0.2179], ["N", 0.1667, 0.6667, 0.2313], ["N", 0.3333, 1.0, 0.2313], ["N", 0.1667, 0.1667, 0.2313], ["N", 0.3333, 0.5, 0.2313], ["N", 0.5, 0.8333, 0.2313], ["N", 0.5, 0.3333, 0.2313], ["N", 0.6667, 0.6667, 0.2313], ["N", 0.8333, 1.0, 0.2313], ["N", 0.6667, 0.1667, 0.2313], ["N", 0.8333, 0.5, 0.2313], ["N", 0.0, 0.8333, 0.2313], ["N", 1.0, 0.3333, 0.2313], ["H", 0.3333, 1.0, 0.2527], ["H", 0.1667, 0.1667, 0.2527], ["H", 0.3333, 0.5, 0.2527], ["H", 0.5, 0.8333, 0.2527], ["H", 0.6667, 0.6667, 0.2527], ["H", 0.6667, 0.1667, 0.2527], ["H", 0.8333, 0.5, 0.2527], ["H", 0.0, 0.8333, 0.2527], ["H", 1.0, 0.3333, 0.2527], ["O", 0.0179, 0.514, 0.6263], ["O", 0.5236, 0.0027, 0.9596], ["Sm", 0.2839, 0.4218, 0.7057], ["Sm", 0.5911, 0.5087, 0.7323], ["Sm", 0.8997, 0.7509, 0.7082], ["O", 0.1619, 0.2464, 0.6701], ["Sm", 0.7135, 0.2696, 0.7265], ["O", 0.0889, 0.4574, 0.9173], ["Sm", 0.0841, 0.865, 0.8682], ["Nb", 0.1609, 0.6408, 0.937], ["Sm", 0.4093, 0.5018, 0.8311], ["Sm", 0.1376, 0.029, 0.6545], ["O", 0.7774, 0.956, 0.9253], ["O", 0.5114, 0.0384, 0.7225], ["N", 0.3303, 0.6387, 0.8024], ["O", 0.7103, 0.751, 0.736], ["N", 0.0443, 0.4968, 0.7626], ["Sm", 0.6335, 0.8977, 0.7189], ["O", 0.5376, 0.2973, 0.7507], ["O", 0.9353, 0.9565, 0.7942], ["N", 0.6517, 0.7595, 0.9642], ["O", 0.9802, 0.9553, 0.9613], ["O", 0.3827, 0.5559, 0.7429], ["O", 0.2378, 0.4438, 0.8619], ["Sm", 0.4969, 0.0713, 0.7732], ["N", 0.5941, 0.9347, 0.7864], ["O", 0.6143, 0.2696, 0.6802], ["O", 0.1676, 0.0713, 0.8445], ["O", 0.1342, 0.8525, 0.6246], ["O", 0.3392, 0.1622, 0.6292], ["O", 0.9757, 0.2655, 0.8046], ["O", 0.6581, 0.357, 0.9627], ["N", 0.5387, 0.0687, 0.8566], ["O", 0.7251, 0.4576, 0.8253], ["Nb", 0.404, 0.9195, 0.8821], ["O", 0.0076, 0.5099, 0.9642], ["N", 0.0867, 0.7601, 0.7301], ["Nb", 0.5959, 0.3671, 0.7925], ["O", 0.4172, 0.4693, 0.6248], ["O", 0.8027, 0.9598, 0.6875], ["O", 0.7694, 0.2265, 0.9226], ["N", 0.2679, 0.8094, 0.8555], ["O", 0.8474, 0.667, 0.9613], ["O", 0.6146, 0.7302, 0.8344], ["Sm", 0.1842, 0.0895, 0.7963], ["O", 0.5637, 0.0204, 0.627], ["Sm", 0.1588, 0.9522, 0.935], ["Sm", 0.8314, 0.4009, 0.657], ["N", 0.441, 0.2165, 0.8076], ["N", 0.5893, 0.5371, 0.7857], ["Sm", 0.4032, 0.1847, 0.8563], ["O", 0.2405, 0.3112, 0.8095], ["Sm", 0.4947, 0.3557, 0.6539], ["O", 0.1483, 0.247, 0.7406], ["O", 0.7011, 0.3864, 0.8951], ["O", 0.9913, 0.6793, 0.8063], ["O", 0.9993, 0.9395, 0.9032], ["Sm", 0.8183, 0.7272, 0.8073], ["O", 0.6506, 0.79, 0.6248], ["O", 0.895, 0.1297, 0.8765], ["Sm", 0.1665, 0.7309, 0.7786], ["O", 0.0595, 0.9846, 0.7007], ["Sm", 0.4739, 0.6627, 0.6553], ["Sm", 0.4887, 0.0384, 0.6707], ["N", 0.2671, 0.9691, 0.7719], ["Sm", 0.1458, 0.4039, 0.6415], ["Sm", 0.7571, 0.2333, 0.8739], ["Sm", 0.7617, 0.9981, 0.645], ["Sm", 0.0726, 0.2486, 0.8447], ["Sm", 0.5225, 0.7015, 0.7751], ["O", 0.3311, 0.6613, 0.9611], ["O", 0.8656, 0.7643, 0.853], ["Sm", 0.7796, 0.8912, 0.8786], ["O", 0.7935, 0.5089, 0.7225], ["N", 0.2056, 0.5393, 0.6786], ["Sm", 0.8305, 0.077, 0.7813], ["O", 0.3048, 0.6542, 0.6255], ["O", 0.1836, 0.8033, 0.9631], ["Sm", 0.5301, 0.1782, 0.9346], ["O", 0.3351, 0.1445, 0.9598], ["O", 0.7295, 0.6926, 0.9086], ["N", 0.0587, 0.692, 0.9119], ["O", 0.9489, 0.6255, 0.6738], ["Sm", 0.2393, 0.98, 0.7242], ["O", 0.2668, 0.9385, 0.6764], ["O", 0.9967, 0.2164, 0.9721], ["Sm", 0.8384, 0.4885, 0.9335], ["Sm", 0.1489, 0.5726, 0.8742], ["Sm", 0.4931, 0.847, 0.8295], ["Sm", 0.9464, 0.1938, 0.9258], ["Sm", 0.164, 0.716, 0.6554], ["O", 0.956, 0.4023, 0.8524], ["Sm", 0.1891, 0.4169, 0.7744], ["O", 0.8964, 0.3116, 0.6937], ["O", 0.7991, 0.1056, 0.7363], ["O", 0.3231, 0.7395, 0.91], ["Sm", 0.9123, 0.4361, 0.806], ["Sm", 0.5272, 0.8282, 0.9353], ["O", 0.5642, 0.8713, 0.8858], ["Nb", 0.8059, 0.8052, 0.9419], ["O", 0.8761, 0.2254, 0.6281], ["O", 0.4776, 0.4059, 0.8642], ["N", 0.3369, 0.0334, 0.8998], ["O", 0.7214, 0.2819, 0.7808], ["Sm", 0.6968, 0.5459, 0.8697], ["N", 0.4978, 0.5081, 0.6867], ["O", 0.5282, 0.8623, 0.677], ["Sm", 0.0307, 0.5416, 0.7177], ["O", 0.9614, 0.0025, 0.6269], ["O", 0.677, 0.4061, 0.6249], ["Sm", 0.9819, 0.1509, 0.7071]]}, "definitions": "The barrier for holes is the channel's valence edge less the insulator's, and that for electrons is the insulator's conduction edge less the channel's. By our own rule, the glass's valence edge passes over one filled level for every 20 anions, which in oxides usually puts it 0.2 to 0.7 eV under the highest, and with nitrogen can put it further. Its conduction edge passes over up to as many empty levels that are spread over fewer than ten atoms.", "run_times": ["r²SCAN and HSE06 on the channel's crystal in our DFT code (4 atoms): 11 s on 16 vCPUs (Intel Xeon).", "melt, quench and vibrations of the glass with PET-MAD, 6 runs (98 atoms): 893 to 1,673 s each on 4 vCPUs (Intel Xeon).", "r²SCAN relaxation of the glass in our DFT code, 6 runs (98 atoms): 257 to 866 s each on 16 vCPUs (AMD EPYC, Intel Xeon).", "levels of the glass in our DFT code, once with HSE06 and twice with dielectric-dependent PBE0, 6 runs (98 atoms): 407 to 1,509 s each on 16 vCPUs (Intel Xeon).", "melt and quench of the insulator on the channel with PET-MAD, 10 runs (279 atoms): 781 to 1,547 s each on 16 vCPUs (AMD EPYC, Intel Xeon).", "r²SCAN relaxation of the stack in our DFT code, 10 runs (369 atoms): 558 to 919 s each on 16 vCPUs (AMD EPYC, Intel Xeon)."]}